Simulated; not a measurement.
{"material": "P4₂/mnm TiO₂(100) on Fm-3m Cu(110)", "what": "A dielectric film's permittivity, and the inverse capacitance of its ideal interface, calculated in r²SCAN+rVV10", "check_against_measurements": "The interface capacitance from this method failed its check against measurements, so it is only an ideal, abrupt interface's and shouldn't be taken for a real device's. On six measured capacitors it did worse than guessing, being about 60 m²/F too low for two of amorphous Al₂O₃, for which sapphire stood in, and from 7 too low to 9 too high for the others. The permittivities were far better than guessing, but also missed the bars that were set beforehand: the static one through a few crystals with soft modes, and the electronic one narrowly.", "cell": {"method": "Both lattices are from r²SCAN+rVV10 in VASP, and the electrode is strained to fit the film. This is the pair's smallest fit, whose faces needn't be those that would grow. The learned potential PET-MAD, with D3's dispersion, relaxed 32 placings and chose the endings and how the two lie. r²SCAN+rVV10 in our DFT code then relaxed the stack to 0.01 eV/Å, within any symmetry that it nearly had, and with the electrode's last 3 Å held where that potential left it. The DFT runs have no spin. It wasn't searched for unstable modes, and nothing tests whether the two would react.", "film": {"bulk_lattice_lengths_A": [4.587, 4.587, 2.957], "atoms": 60, "thickness_between_outer_atoms_A": 22.6, "plane_at_the_interface_before_relaxing": "2 O"}, "electrode": {"bulk_lattice_lengths_A": [3.569, 3.569, 3.569], "atoms": 24, "thickness_between_outer_atoms_A": 8.7, "plane_at_the_interface_before_relaxing": "3 Cu", "strain_in_the_plane": "+4.9% and −4.3%"}, "shortest_distance_across": "1.94 Å, from the electrode's Cu to the film's O"}, "with_frozen_ions": {"method": "r²SCAN+rVV10, with electrons and then holes drawn in by a charged sheet over the film. The ions are frozen.", "program": "our DFT code", "no_value": "The gate changed the filling of the film's own levels by more than our limit, which is 2% of the added carriers, with both electrons and holes. That says nothing of a real stack's leakage, since this functional's gaps are too narrow and the levels may belong to the film's cut faces."}, "bulk_crystal": {"method": "The dielectric response of the film's bulk crystal in r²SCAN+rVV10, along the film's normal, at 0 K and in a fixed cell", "program": "our DFT code", "known_error": "Against measurements, the electronic value was 5% too high on average (41 crystals). The static one was a median of 5% off (43), but up to 60% too high where a mode is soft, and over three times too high in rutile.", "warnings": ["Some of these results are doubtful; see the notes after them."], "pressure_at_this_lattice_GPa": -1.0, "static_permittivity": 311.0, "electronic_permittivity": 6.61, "notes_on_the_results": {"warnings": ["The static dielectric tensor may be off by 0.2% because a polar mode is soft. Rerun with .accuracy('high') and without any SCF tolerance, then compare the two tensors."]}}, "structure": {"about": "As relaxed above. The first 60 atoms are the film's.", "cell_in_the_plane_A": [[0.0, 4.587], [-5.915, 0.0]], "symbols": "O Ti O O Ti O O Ti O O Ti O O Ti O O Ti O O Ti O O Ti O O Ti O O Ti O O Ti O O Ti O O Ti O O Ti O O Ti O O Ti O O Ti O O Ti O O Ti O O Ti O Cu Cu Cu Cu Cu Cu Cu Cu Cu Cu Cu Cu Cu Cu Cu Cu Cu Cu Cu Cu Cu Cu Cu Cu", "positions_A": "-2.97 1.62 39.03; -1.49 2.12 38.06; -2.97 3.32 37.28; -1.49 0.93 36.68; -2.97 4.46 35.83; -1.49 3.65 34.93; -2.97 1.36 34.39; -1.50 2.19 33.50; -2.97 3.16 32.62; -1.49 0.86 32.10; -2.97 -0.09 31.23; -1.49 3.63 30.32; -2.97 1.34 29.81; -1.49 2.22 28.93; -2.97 3.14 28.02; -1.49 0.85 27.51; -2.97 -0.08 26.66; -1.49 3.63 25.72; -2.97 1.33 25.21; -1.49 2.23 24.37; -2.97 3.15 23.43; -1.49 0.87 22.90; -2.97 -0.08 22.10; -1.50 3.65 21.13; -2.98 1.36 20.59; -1.50 2.22 19.79; -2.97 3.25 18.83; -1.50 1.04 18.27; -2.98 4.49 17.51; -1.48 4.02 16.43; -0.02 1.62 39.03; -4.45 2.12 38.06; -5.93 3.32 37.28; -4.45 0.93 36.68; -0.02 4.46 35.83; -4.45 3.65 34.93; -5.93 1.36 34.39; -4.45 2.19 33.50; -0.02 3.16 32.62; -4.45 0.86 32.10; -0.02 -0.09 31.23; -4.45 3.63 30.32; -0.02 1.34 29.81; -4.45 2.22 28.94; -0.02 3.14 28.02; -4.45 0.85 27.51; -0.01 -0.08 26.66; -4.45 3.63 25.72; -0.02 1.33 25.21; -4.45 2.23 24.37; -0.02 3.15 23.43; -4.45 0.87 22.91; -0.02 -0.08 22.09; -4.45 3.65 21.12; -5.92 1.35 20.58; -4.45 2.24 19.79; -0.03 3.25 18.85; -4.44 1.05 18.22; -5.92 -0.07 17.58; -4.47 3.88 16.49; -1.08 2.47 6.00; -1.08 0.18 7.14; -1.08 2.48 8.44; -1.08 0.18 9.69; -1.08 2.48 10.93; -1.07 0.18 12.21; -1.05 2.46 13.46; -1.13 0.16 14.67; -3.05 4.00 6.00; -3.05 1.71 7.14; -3.05 4.01 8.44; -3.05 1.71 9.67; -3.05 4.00 10.92; -3.05 1.71 12.16; -3.06 4.01 13.40; -3.04 1.72 14.56; -5.02 0.94 6.00; -5.02 3.24 7.14; -5.02 0.95 8.44; -5.02 3.24 9.69; -5.02 0.94 10.93; -5.03 3.24 12.22; -5.04 0.95 13.48; -4.97 3.24 14.71"}, "run_times": ["structure search with the learned potential PET-MAD and D3 (84 atoms): 164 s on 16 vCPUs (AMD EPYC).", "r²SCAN+rVV10 relaxation of the stack in our DFT code (84 atoms): 651 s on 16 vCPUs (AMD EPYC).", "r²SCAN+rVV10 gating of the stack with frozen ions in our DFT code, 2 runs (84 atoms): 546 to 578 s each on 16 vCPUs (AMD EPYC).", "r²SCAN+rVV10 dielectric response of the bulk crystal in our DFT code (6 atoms): 30 s on 16 vCPUs (Intel Xeon)."]}